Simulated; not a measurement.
{"formula": "B2AsP", "space_group": "P-4m2", "property": "relaxed structure and formation energy", "method": {"name": "r²SCAN", "program": "dft", "known_error": "On compounds other than oxides and halides in our tests, it missed measured formation enthalpies by 0.06 eV per atom and volumes by 1.6% on average. Its competing phases and elements may have used any of our builds. Put on one zero, their energies agreed within 0.13 meV per atom in nine of ten, but about one magnetic run in fifty ended in another state."}, "notes": ["A learned potential took the relaxation's first steps, and DFT finished it. No distortion of lower symmetry was looked for, except any that an order of spins or orbitals brings, so the crystal may be unstable against one.", "The hull is built from a list of measured and predicted phases of these elements, in the same method. Most of those were relaxed by a learned potential and then loosely by DFT, which in a few left the potential's cell as it was.", "Our list of phases has no other structure of this formula, so none was compared.", "The relaxed crystal is itself among the listed phases, one from the Materials Project.", "The gap in r²SCAN is typically 20 to 30% too narrow, by our tests."], "structure": {"cell": {"a": 3.293, "c": 4.661}, "sites": [["B", "2g", 0, 0.5, 0.2624], ["As", "1a", 0, 0, 0], ["P", "1c", 0.5, 0.5, 0.5]], "relaxed_in": "r²SCAN", "before_relaxation": {"source": "a calculated one from the Alexandria database", "space_group": "P-4m2", "cell": {"a": 3.308, "c": 4.684}, "sites": [["B", "2g", 0, 0.5, 0.2637], ["As", "1a", 0, 0, 0], ["P", "1c", 0.5, 0.5, 0.5]]}}, "values": {"formation_energy_eV_per_atom": -0.279, "energy_above_hull_meV_per_atom": 29, "cohesive_energy_eV_per_atom": 4.94, "band_gap_eV": 1.29, "gap_is_direct": false, "least_direct_gap_eV": 1.49, "density_g_per_cm3": 4.19, "volume_Å3_per_atom": 12.64, "magnetic_order": "none", "dimensions_of_bonding": 3, "is_polar": false, "nearest_neighbours_Å": {"B–P": 1.98, "B–As": 2.05}, "neighbours": {"B": "2 P at 1.98 Å and 2 As at 2.05 Å", "As": "4 B at 2.05 Å", "P": "4 B at 1.98 Å"}, "lowest_mixture_of_other_formulas": [{"formula": "BP", "space_group": "F-43m", "share_of_atoms": 0.4, "formation_energy_eV_per_atom": -0.484, "structure_is_from": "the Materials Project"}, {"formula": "B6P", "space_group": "R-3m", "share_of_atoms": 0.35, "formation_energy_eV_per_atom": -0.326, "structure_is_from": "the Materials Project"}, {"formula": "As", "share_of_atoms": 0.25}], "energy_above_that_mixture_meV_per_atom": 29}, "notes_on_the_results": {"notes": ["Through its 2 As and 2 P, B shares corners with 12 B (B–P/As–B 107 to 112°).", "The formation energy is relative to α-rhombohedral B, black As (not its usual form) and black P (measured enthalpies usually start from red P or else from white P, which lies higher).", "No moments survive from a start with parallel spins.", "The band gap is indirect, from Γ to a point near k = (0, 0, 0.22). At their nearest, the two edges' k-points lie 0.30 Å⁻¹ apart. The least direct gap lies at Γ. Here k is in the reciprocal axes of the conventional cell."]}, "run_times": {"relaxation_and_ground_state": ["The learned potential PET-MAD, first guess at the structure, which DFT may not use (4 atoms): 15 s on 4 vCPUs (AMD EPYC).", "r²SCAN single point, 2 runs (4 atoms): 8 s (245 k-points, spin-polarised) and 10 s (720 k-points) on 4 vCPUs.", "r²SCAN relaxation (4 atoms, 245 k-points, 5 steps): 10 s on 4 vCPUs (AMD EPYC).", "r²SCAN single point with band energies, 2 runs (4 atoms, 245 k-points): 6 s (bands at 24 k-points) and 8 s (bands at 124 k-points) on 4 vCPUs (AMD EPYC).", "Together these used 3.8 vCPU-minutes."]}}